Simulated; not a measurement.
{"fragment": "CH3CHOH", "formula": "C2H5O", "covered_by": "(MeCp)*, 3 in the cell, or 1.9 a nm²", "abbreviations": {"MeCp": "methylcyclopentadienyl, C6H7"}, "face": "Rh(111)", "about": "Part of a network of reactions for the thermal atomic layer deposition of Rh on itself. The slab was cut from the crystal at rev-vdW-DF2's lattice (a = 3.811 Å), and is 6.6 Å thick, with its lowest 50% of atoms held. In rev-vdW-DF2's tests of this slab with Cl, CO and an adatom, a finer k-mesh than the energies' moved an energy of adsorption by up to 0.01 eV (0.6%), a wider cell (where the site was the same) by 0.04 eV (2.1%), and more held layers by 0.06 eV (3.0%), where the percentages are of those energies' mean size. The clean slab has no moment in rev-vdW-DF2, but r²SCAN+rVV10 has a magnetic state that is 3 meV an atom lower, which isn't used.", "method": "Plane-wave PAW DFT in our DFT code. rev-vdW-DF2 made the structures and vibrations, from starts that learned potentials proposed, and r²SCAN+rVV10, optB88-vdW and RPBE are single points on those structures. optB88-vdW is close kin to rev-vdW-DF2, so their agreement shows little. RPBE has no dispersion, so it binds large fragments too weakly, to the slab and to each other. A star marks what is adsorbed. Energies are electronic, with no zero-point energy unless they say so. PET-MAD ran with D3 dispersion. The slab is Rh100, with its lowest 50 atoms held, in a cell of 1.57 nm² by 25 Å, with a dipole correction. Its k-mesh is 2×2 shifted for structures and 3×3 for energies, which are extrapolated from a Gaussian smearing of 0.2 eV. Each energy had a search for lower electronic states. rev-vdW-DF2's also tested for a magnet, and the other methods have spin only where it found one. In a bond or a structure the slab's atoms are marked (s) and the layer's (l), and z is from the slab's highest atom under the layer alone. Atoms count as bonded within 1.22 times the sum of their covalent radii plus 0.1 Å, and hollows of different stacking aren't told apart. Wavenumbers are with the slab held still, so by the reduced mass the stretch of a bond to one of its atoms is too low, by up to about half where that atom is much the lighter. The layer is held still too, so the stretch of a heavy atom's bond to one of its light atoms can be several times too low. The layer's copies are spectators, and whatever the equation names is added to them. Every structure has that same count, which stay whole on the slab but are arranged anew, and its energy is taken against the layer alone, as its own search arranged it, which needn't be the lowest way. What is added can squeeze the spectators into the rest of a small cell, which can cost more than on a wide face at this coverage. Only a metal atom that is added, bare or in a complex, may bond to spectators, and not if one of its ligands is their like. Any other bond to one counts as another species, and so as another step. Whether such a layer would form, or last at a process's temperature, isn't tested here.", "the_layer_alone_in_rev-vdW-DF2": {"copies_by_their_bonds": {"C to 1 Rh (×5)": 3}}, "known_errors": ["Against 9 binding energies of H, O and small molecules on Ru, Rh and Ir, derived from measurements, the mean absolute error was 0.33 eV (29% of the mean size) in rev-vdW-DF2, 0.49 (43%) in r²SCAN+rVV10, 0.33 (29%) in optB88-vdW and 0.29 (25%) in RPBE. In rev-vdW-DF2, all of them were too strong. RPBE's error is mostly that of NH₃ and two alkanes, which it binds too weakly or not at all. In rev-vdW-DF2, 7 differences between them of over 0.2 eV (0.61 on average) were 25% off, and 100% had the right sign. So rev-vdW-DF2 missed our pass mark (0.2 eV and 25%, with differences under 50% off and 85% right in sign). Trends between faces are barely tested. No measured case had a halogen, a precursor or a large ligand, or was on Mo or a compound.", "That check is of clean faces. Among spectators only two values were checked, water's binding among O on Ru and CO's barrier to burning among O on Rh (with 0.44 of a layer, against the measured 0.5), and the mean absolute error was 0.18 eV (20% of the mean size) in rev-vdW-DF2, 0.33 (37%) in r²SCAN+rVV10, 0.18 (21%) in optB88-vdW and 0.27 (30%) in RPBE. These are too few for a pass.", "A lower arrangement may exist. A fragment that is no step's reactant has seldom had such a start.", "Of 161 random states and tops on covered faces, a search twice as long from another seed found one lower by over 0.1 eV for 29 (18%), by 1.12 eV at most, and only a higher one for 25. It found one for 1 of the 2 that had none.", "In 14 random cases with no spin in the narrower cells, VASP's r²SCAN+rVV10 gave the saddles' heights over their two ends within 0.008 eV of this program's on average (1.0% of their mean size), and 0.04 eV at worst."], "search": "The learned potential PET-MAD relaxed 73 starts, and then 32 changes to the lowest. Some were set aside, as a spectator broke up (7 starts); it bonded to a spectator (6 starts); it broke up (1 start). Another learned potential relaxed the lowest again. DFT relaxed 4 of the proposed structures.", "reaction": "2 CH4(g) + H2O(g) → CH3CHOH* + 2.5 H2(g)", "its_energy_eV": {"covered": {"rev-vdW-DF2": 1.43, "r²SCAN+rVV10": 1.47, "optB88-vdW": 1.34, "RPBE": 2.76, "range": "1.42 eV, 81% of their mean size (0.13 eV without RPBE)", "signs": "agree"}, "clean": {"rev-vdW-DF2": 1.3, "r²SCAN+rVV10": 1.3, "optB88-vdW": 1.25, "RPBE": 2.47}}, "rise_from_the_clean_face_eV": {"rev-vdW-DF2": 0.14, "r²SCAN+rVV10": 0.17, "optB88-vdW": 0.09, "RPBE": 0.29, "range": "0.20 eV, 116% of their mean size (0.08 eV without RPBE)", "signs": "agree"}, "in_rev-vdW-DF2": {"bonded": "C to 1 Rh; O to 1 Rh", "bonded_on_the_clean_face": "C to 1 Rh; O to 1 Rh", "bonds_to_the_slab_Å": {"C5–Rh(s)": [2.07], "O7–Rh(s)": [2.36]}, "own_bonds_Å": {"C1–H2": 1.1, "C1–H3": 1.1, "C1–H4": 1.11, "C1–C5": 1.51, "C5–H6": 1.1, "C5–O7": 1.46, "O7–H8": 0.99}, "bader_charge_e": -0.14, "bader_charges_e": {"C1": 0.02, "H2": -0.0, "H3": 0.01, "H4": -0.01, "C5": 0.31, "H6": 0.02, "O7": -1.01, "H8": 0.52}, "work_function_eV": {"the_layer_alone": 3.85, "with_it": 3.82}, "wavenumbers_cm-1": "72 81 120 222 241 266 412 481 556 771 900 990 1026 1079 1217 1324 1336 1409 1417 2887 2922 2952 2996 3336", "to_the_nearest_spectators_Å": ["H8–H(l) 2.64", "O7–H(l) 2.81", "O7–H(l) 3.41"], "structure_Å": "C1 0.00 0.00 2.88; H2 0.03 1.06 2.58; H3 -1.05 -0.32 2.83; H4 0.36 -0.09 3.92; C5 0.84 -0.86 1.95; H6 0.79 -1.92 2.23; O7 2.25 -0.53 2.07; H8 2.31 0.45 1.95; Rh(s) 0.30 -0.74 -0.05; Rh(s) 2.96 -0.74 -0.17; H(l) 3.70 2.66 2.39; H(l) 4.87 0.47 2.34; H(l) 3.65 -3.59 2.62"}, "notes": ["Some of the clean face's values are from a cell of another width."], "run_times": ["a search for a fragment's layers with the learned potential PET-MAD (191 atoms): 3,828 s on 16 vCPUs (AMD EPYC).", "anneals by molecular dynamics, and relaxations with a learned potential, and not DFT (139 atoms): 109 s on one shared H100.", "relaxations with a learned potential, and not DFT, 2 runs (139 to 147 atoms): 2 s each on one shared H100.", "rev-vdW-DF2 relaxation of a slab in our DFT code, 8 runs (139 to 147 atoms): 261 to 631 s each on 16 vCPUs (AMD EPYC, Intel Xeon).", "a run of our DFT code that needed more memory (139 atoms): 1,418 s on 16 vCPUs (AMD EPYC).", "rev-vdW-DF2 single point on a slab in our DFT code, with a search for lower electronic states (139 atoms): 635 s on 32 vCPUs (AMD EPYC).", "a search for a fragment's poses with the learned potential PET-MAD (108 atoms): 732 s on 16 vCPUs (AMD EPYC).", "a search for a fragment's poses among spectators with the learned potential PET-MAD (147 atoms): 739 s on 16 vCPUs (Intel Xeon).", "rev-vdW-DF2 single point on a slab in our DFT code, with a search for lower electronic states, 3 runs (139 to 147 atoms): 92 to 1,276 s each on 16 vCPUs (AMD EPYC, Intel Xeon).", "r²SCAN+rVV10 single point on a slab in our DFT code, with a search for lower electronic states, 2 runs (139 to 147 atoms): 1,041 to 1,429 s each on 16 vCPUs (Intel Xeon).", "optB88-vdW single point on a slab in our DFT code, with a search for lower electronic states, 2 runs (139 to 147 atoms): 159 to 456 s each on 16 vCPUs (AMD EPYC, Intel Xeon).", "RPBE single point on a slab in our DFT code, with a search for lower electronic states, 2 runs (139 to 147 atoms): 104 to 117 s each on 16 vCPUs (AMD EPYC).", "rev-vdW-DF2 force constants of an adsorbate by finite differences in our DFT code, 2 runs (147 atoms): 880 to 1,115 s each on 16 vCPUs (AMD EPYC)."]}